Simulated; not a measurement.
{"formula": "Tl2CdBr3Cl", "space_group": "Immm", "property": "refractive index and optical absorption", "method": {"name": "r²SCAN+rVV10 by independent particles, moved to HSE06's gap, without excitons, local fields, phonons or spin–orbit coupling", "program": "dft", "known_error": "In our tests on 54 crystals with direct gaps over 1.2 eV, it missed the refractive index measured below the gap by 3% on average, while Abbe numbers were about a quarter too high, and absorption near the edge was often only half the measured."}, "notes": ["If p, d or f levels of Tl form a band edge, spin–orbit coupling mixes them, which can shrink the spread between polarisations.", "The onsets share the error of HSE06's gap. In our tests on 150 semiconductors to which it gave 1 to 4 eV, HSE06 missed the measured gap by 0.3 eV on average, and was up to about 1 eV too narrow in ionic ones.", "In our tests on five halides of Tl or Pb, HSE06's gap with the coupling was 0.4 to 1.0 eV narrower than the measured one.", "Coordinates of k are in the reciprocal axes of the conventional cell.", "The remaining notes are on the crystal's structure and ground state.", "Without spin–orbit coupling, the gap in r²SCAN+rVV10 of a halide of Tl or Pb is typically about 10% too narrow.", "With spin–orbit coupling a gap in r²SCAN+rVV10 is usually too narrow, so it needn't be nearer the real one than the gap without."], "caution": "Some of these results are doubtful; see the notes after them.", "structure": {"cell": {"a": 5.143, "b": 5.379, "c": 16.378}, "sites": [["Tl", "4i", 0, 0, 0.3614], ["Cd", "2a", 0, 0, 0], ["Br", "2d", 0.5, 0, 0.5], ["Br", "4i", 0, 0, 0.1677], ["Cl", "2b", 0, 0.5, 0.5]], "relaxed_in": "r²SCAN+rVV10", "starting_structure": "a calculated one from the Alexandria database"}, "values": {"refractive_index_at_long_wavelengths": 2.06, "electronic_permittivity": 4.26, "refractive_index_at_589_nm": 2.15, "refractive_index_at_589_nm_by_polarisation": {"along a": 2.1, "along b": 2.1, "along c": 2.23}, "birefringence_at_long_wavelengths": 0.108, "birefringence_at_589_nm": 0.133, "abbe_number": 17, "onset_of_direct_absorption_at_1_per_μm_eV": 3.49, "onset_above_band_gap_eV": 0.32, "onset_of_direct_absorption_at_10_per_μm_eV": 4.43, "direct_absorption_at_589_nm_per_μm": 0, "efficiency_of_an_ideal_solar_cell_0.5_μm_thick_by_direct_absorption_percent": 1.1}, "ground_state": {"method": "r²SCAN+rVV10", "program": "dft", "energy_above_hull_meV_per_atom": 56, "magnetic_order": "none"}, "notes_on_the_results": {"notes": ["Every transition is moved up by 0.49 eV, which makes the least direct gap 3.45 eV, as in HSE06. The band gap in HSE06 is 3.17 eV, and without phonons nothing is absorbed between the two.", "The transition across r²SCAN+rVV10's least direct gap, at the zone-boundary point k = (0, 0, 1), is allowed: its Kane energy 2|p|²/m is 2.99 eV, as a mean over polarisations (0.00 along a, 0.00 along b and 9.0 along c).", "Some polarisation reaches 1 per μm at 3.45 eV, and at 3.89 eV all of them do, a spread of 0.44 eV. By axis, it is first reached at 3.89 eV along a, 3.85 eV along b and 3.45 eV along c.", "Up to 10 eV, the mean ε₂, smoothed by 0.1 eV, has a peak of 8.7 at 5.8 eV.", "Sunlight (AM1.5G) offers 1.1 mA/cm² above the band gap of 3.17 eV, of which a film 500 nm thick on a mirror, with no reflection at its front, absorbs 0.4 by direct transitions. With only the radiative loss of a perfect absorber with that gap, a film's efficiency would be 1.1%.", "Spin–orbit coupling, which is left out, narrows the least direct gap by 0.09 eV, and may move the onsets by as much."]}, "run_times": {"this_property": ["HSE06 single point with band energies (7 atoms, 64 k-points, bands at 5 k-points): 26 s on 16 vCPUs (Intel Xeon).", "r²SCAN+rVV10 single point with independent-particle optics (7 atoms, 72 k-points, 77 bands, k·p interpolation between the k-points): 45 s on 4 vCPUs (Intel Xeon).", "r²SCAN+rVV10 single point with independent-particle optics (7 atoms, 72 k-points, 1 k-point for the optics, 17 empty bands): 25 s on 4 vCPUs (Intel Xeon).", "Together these used 12 vCPU-minutes."]}}